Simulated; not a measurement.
{"material": "amorphous SiO₂/largely crystalline HfO₂ with an oxide layer of 50% Ba and 50% Nd", "family": "dipole layers between amorphous silica and largely crystalline hafnia", "design": {"dopant": "Ba", "codopant": "Nd", "share": 50}, "added_cations_1e14_per_cm2": {"Ba": 3.63, "Nd": 3.63}, "method": "Learned potentials made this structure. NEP89 quenched the two films, and PET-MAD relaxed them, and then, with every mass set to 25 u, melted the middle of the stack at 5000 K, held it at 3200 K for 4.5 ps, cooled it to 1400 K in 9 ps and then to 100 K, and relaxed it. r²SCAN in our DFT code at 500 eV (PAW, Γ point, dipole correction) then relaxed it for up to 12 steps, towards 0.12 eV/Å. Atoms tagged 0 stayed where the potentials put them, and those tagged 2 moved as one body. The undoped stacks' and crystalline oxides' values were calculated beforehand in our DFT code, with the same PAW files. A threshold shift is the vacuum step of a blank, which is the same stack with a layer of HfO₂, less this stack's. The learned potential is poor for open 4f shells, so it melted La in place of Nd, and only the DFT relaxation tells the two apart. There Nd is trivalent, with its 4f electrons held in the core, so their levels are left out of the gap.", "check_against_measurements": "This method missed its check: for six elements, differences between mean shifts were 0.32 V off, where 0.25 was allowed and predicting no change gives 0.44. That supports a large change's direction, and not its size. The other quantities are unchecked. No measured shift was compared for Ba. No measured shift was compared for Nd.", "limits": "There is no silicon channel, gate metal or fixed charge, and the layer was put at the interface by hand. The potentials have no explicit long-range electrostatics. PET-MAD's energies favour large dipoles more than r²SCAN's do, so it probably exaggerates differences between layers. The slab's free faces can set its gap. The melt's height is fixed by an assumed volume for each oxide, which the added thickness mostly repeats.", "note": "This is one small glass. Its step scatters from glass to glass by 0.6 to 1.2 V, depending on the layer, so only the mean of many is a prediction. A state's shares are as our DFT code divides it among the atoms, and another division would give other shares.", "caution": "Some of these results are doubtful; see the notes after them.", "zero_of_the_shifts": "The blank only adds HfO₂ to HfO₂, which should shift nothing, yet its vacuum step lies 0.26 ± 0.05 V from that of the stack with no layer, for an unknown cause. So the zero of these shifts is unsure by about that much, and those from the blank were mostly more negative than the measured ones.", "threshold_shift_of_all_cells_V": {"mean": -1.04, "standard_error": 0.076, "cells": 128, "mean_from_the_stack_with_no_layer": -0.775}, "r2SCAN": {"vacuum_step_hafnia_less_silica_eV": 0.646, "slab_gap_eV": 2.975, "highest_filled_state_shares": {"O": 0.95, "Si": 0.0, "Hf": 0.03, "Ba": 0.01, "Nd": 0.01}, "lowest_empty_state_shares": {"O": 0.64, "Si": 0.17, "Hf": 0.0, "Ba": 0.12, "Nd": 0.06}, "threshold_shift_V": -1.622, "largest_force_left_eV_per_angstrom": 0.072, "dopants": {"Ba": {"effective_coordination_number": 5.11, "oxygen_bond_angstrom": 2.68, "share_of_its_oxygens_on_Si": 0.38, "share_of_its_oxygens_on_Hf": 0.62}, "Nd": {"effective_coordination_number": 4.54, "oxygen_bond_angstrom": 2.302, "share_of_its_oxygens_on_Si": 0.2, "share_of_its_oxygens_on_Hf": 0.67}}, "Si_O_Si_bridges": 44, "oxygens_on_one_Si": 8, "O_O_bonds": 0}, "structure_from_the_learned_potentials": {"cell_angstrom": [10.5, 10.5, 30.0], "elements": "O O O O O O Si O Si Si Si O O O O O Si Si Si O O O O O O Si Si Si O O O Si O O O O Si O O O O Si O O O O Si Si O O Si Si O O Si O O O O O Si Si Si Si O O O Si O O O Si O O Hf O O Hf O Hf O O O Hf O Hf O O O O Hf O Hf Hf Hf Hf O O O O O O Hf O O O Hf O Hf O O O O Hf O O Hf Hf O O O Hf O O Hf O Hf O O O Hf Hf O O O Hf Hf O O O O Hf O O O O O O O O Ba Nd O O O Ba Nd Ba Ba O Nd Nd", "tags": "101110011011010001010010011000100001011110010000100011110011111001010101211122122221221112212111211211222111121122221212211221122111221221112221111111111111111111", "positions_angstrom": [[7.922, 2.578, 10.059], [5.072, 6.774, 6.634], [5.01, 6.619, 10.236], [5.001, 4.857, 12.815], [1.11, 8.45, 12.093], [7.881, 7.636, 6.297], [1.552, 8.604, 6.639], [6.605, 8.36, 11.052], [4.026, 5.297, 9.97], [4.148, 9.952, 6.472], [8.793, 0.561, 13.289], [2.842, 5.413, 11.031], [2.979, 3.093, 6.541], [2.97, 1.0, 16.077], [3.766, 5.393, 8.364], [9.77, 1.144, 8.729], [4.413, 2.364, 6.773], [7.86, 9.379, 11.071], [8.202, 1.289, 9.132], [4.952, 3.978, 10.316], [1.189, 4.68, 8.123], [5.832, 3.13, 6.465], [3.846, 2.471, 12.244], [2.469, 7.542, 7.504], [9.342, 5.638, 5.576], [0.032, 7.622, 11.155], [3.658, 0.827, 12.033], [9.357, 4.074, 6.022], [6.7, 7.83, 8.488], [0.802, 9.751, 7.503], [0.815, 6.918, 9.948], [0.252, 5.694, 8.984], [4.373, 0.968, 5.924], [9.897, 6.681, 7.984], [2.63, 5.498, 6.041], [9.24, 8.555, 10.799], [3.447, 0.871, 8.926], [8.978, 1.865, 12.327], [0.66, 10.174, 10.296], [6.367, 2.599, 12.192], [9.798, 6.426, 12.031], [7.42, 2.819, 6.745], [1.883, 1.278, 8.743], [4.491, 5.047, 17.049], [0.444, 3.66, 5.935], [4.423, 2.023, 8.361], [1.805, 4.212, 6.666], [0.62, 0.262, 8.742], [7.784, 10.026, 12.53], [3.784, 10.035, 8.065], [9.432, 7.019, 6.444], [6.34, 7.835, 6.911], [2.047, 0.614, 12.327], [9.879, 4.787, 10.004], [6.485, 7.182, 9.94], [2.843, 6.013, 14.976], [8.34, 2.939, 5.336], [7.462, 1.465, 7.678], [1.939, 4.062, 16.637], [3.852, 0.514, 10.455], [5.066, 3.577, 11.9], [8.861, 5.43, 11.089], [3.296, 4.753, 15.97], [3.541, 6.37, 7.089], [8.438, 3.956, 7.421], [7.688, 10.466, 9.896], [2.795, 9.296, 5.767], [7.873, 2.812, 11.654], [5.598, 9.187, 6.347], [10.255, 10.328, 13.074], [0.24, 7.899, 5.9], [0.88, 10.102, 11.912], [7.831, 3.079, 22.645], [3.57, 2.652, 18.732], [2.38, 6.806, 20.516], [8.611, 6.834, 18.73], [7.831, 10.08, 22.646], [3.992, 1.325, 23.142], [1.036, 3.112, 19.219], [1.327, 6.574, 24.238], [7.875, 1.327, 24.603], [10.359, 6.576, 22.844], [10.358, 3.076, 22.846], [7.532, 3.148, 20.504], [2.622, 4.825, 24.614], [1.328, 3.074, 24.238], [8.262, 8.742, 16.036], [4.027, 10.095, 19.029], [9.02, 1.258, 21.064], [7.874, 4.826, 24.601], [6.582, 3.074, 24.232], [3.77, 8.414, 21.022], [9.245, 4.825, 23.13], [1.927, 2.085, 17.371], [4.858, 4.874, 19.127], [7.78, 10.026, 20.519], [0.181, 1.324, 24.658], [9.341, 10.056, 19.055], [9.055, 8.252, 20.979], [5.435, 1.324, 24.664], [6.147, 6.443, 18.916], [6.539, 1.296, 20.578], [1.328, 10.074, 24.238], [0.18, 4.826, 24.66], [2.581, 6.578, 22.656], [8.844, 4.816, 20.949], [2.503, 2.858, 20.539], [5.237, 8.307, 17.184], [5.312, 1.299, 18.948], [10.357, 10.074, 22.847], [1.327, 8.617, 20.298], [6.635, 10.008, 18.818], [5.106, 10.074, 22.851], [6.581, 6.573, 24.231], [2.622, 1.328, 24.615], [5.434, 8.323, 24.663], [5.154, 8.366, 19.238], [9.245, 1.325, 23.13], [3.848, 1.364, 20.987], [2.58, 3.079, 22.655], [7.832, 6.578, 22.645], [7.596, 6.466, 20.525], [0.744, 6.283, 19.571], [2.622, 8.327, 24.612], [3.994, 8.324, 23.141], [6.07, 3.256, 18.944], [10.216, 8.026, 19.145], [5.434, 4.824, 24.663], [7.874, 8.326, 24.6], [1.649, 0.438, 18.706], [2.54, 10.223, 20.493], [10.326, 1.408, 19.452], [0.18, 8.323, 24.66], [5.106, 3.074, 22.851], [6.267, 4.869, 20.783], [6.582, 10.073, 24.232], [9.245, 8.324, 23.13], [8.722, 2.649, 18.954], [6.541, 8.299, 20.718], [3.403, 4.785, 20.734], [5.106, 6.574, 22.849], [3.992, 4.824, 23.142], [2.58, 10.08, 22.656], [3.773, 3.551, 14.949], [0.415, 8.086, 17.247], [8.318, 4.306, 12.072], [5.94, 1.292, 16.993], [8.914, 6.014, 15.735], [8.254, 0.944, 14.702], [3.641, 6.832, 19.014], [4.18, 7.184, 12.845], [4.904, 1.617, 15.03], [1.231, 1.284, 21.015], [4.472, 0.006, 13.11], [10.468, 1.668, 17.21], [2.807, 9.031, 16.908], [10.014, 7.696, 15.219], [1.97, 4.145, 13.153], [10.011, 4.672, 17.862], [7.654, 6.124, 10.292], [8.201, 0.399, 16.981], [6.953, 6.923, 16.76]]}, "structure_after_r2SCAN": {"cell_angstrom": [10.5, 10.5, 30.0], "elements": "O O O O O O Si O Si Si Si O O O O O Si Si Si O O O O O O Si Si Si O O O Si O O O O Si O O O O Si O O O O Si Si O O Si Si O O Si O O O O O Si Si Si Si O O O Si O O O Si O O Hf O O Hf O Hf O O O Hf O Hf O O O O Hf O Hf Hf Hf Hf O O O O O O Hf O O O Hf O Hf O O O O Hf O O Hf Hf O O O Hf O O Hf O Hf O O O Hf Hf O O O Hf Hf O O O O Hf O O O O O O O O Ba Nd O O O Ba Nd Ba Ba O Nd Nd", "tags": "101110011011010001010010011000100001011110010000100011110011111001010101211122122221221112212111211211222111121122221212211221122111221221112221111111111111111111", "positions_angstrom": [[7.901, 2.611, 9.992], [5.072, 6.774, 6.634], [4.999, 6.603, 10.19], [5.208, 4.905, 12.624], [1.044, 8.426, 12.108], [7.881, 7.636, 6.297], [1.552, 8.604, 6.639], [6.618, 8.332, 11.026], [4.025, 5.263, 9.982], [4.148, 9.952, 6.472], [8.805, 0.554, 13.223], [2.853, 5.351, 11.047], [2.979, 3.093, 6.541], [3.38, 0.892, 15.755], [3.766, 5.393, 8.364], [9.77, 1.144, 8.729], [4.413, 2.364, 6.773], [7.871, 9.348, 11.031], [8.202, 1.289, 9.132], [4.952, 3.928, 10.239], [1.189, 4.68, 8.123], [5.832, 3.13, 6.465], [3.873, 2.457, 12.171], [2.469, 7.542, 7.504], [9.342, 5.638, 5.576], [0.007, 7.607, 11.126], [3.739, 0.807, 12.015], [9.357, 4.074, 6.022], [6.7, 7.83, 8.488], [0.802, 9.751, 7.503], [0.832, 6.909, 9.938], [0.252, 5.694, 8.984], [4.373, 0.968, 5.924], [9.897, 6.681, 7.984], [2.63, 5.498, 6.041], [9.248, 8.545, 10.686], [3.447, 0.871, 8.926], [8.991, 1.769, 12.149], [0.688, 10.18, 10.302], [6.384, 2.533, 12.137], [9.745, 6.436, 11.986], [7.42, 2.819, 6.745], [1.883, 1.278, 8.743], [4.981, 4.948, 16.854], [0.444, 3.66, 5.935], [4.423, 2.023, 8.361], [1.805, 4.212, 6.666], [0.62, 0.262, 8.742], [7.858, 9.934, 12.513], [3.784, 10.035, 8.065], [9.432, 7.019, 6.444], [6.34, 7.835, 6.911], [2.152, 0.495, 12.36], [9.859, 4.784, 9.967], [6.474, 7.146, 9.93], [3.329, 5.912, 14.818], [8.34, 2.939, 5.336], [7.462, 1.465, 7.678], [2.409, 3.916, 16.264], [3.862, 0.49, 10.428], [5.105, 3.556, 11.834], [8.844, 5.401, 11.073], [3.838, 4.636, 15.761], [3.541, 6.37, 7.089], [8.438, 3.956, 7.421], [7.676, 10.474, 9.893], [2.795, 9.296, 5.767], [7.881, 2.783, 11.599], [5.598, 9.187, 6.347], [10.306, 10.373, 13.088], [0.24, 7.899, 5.9], [0.918, 10.088, 11.919], [8.277, 2.988, 22.334], [3.932, 2.504, 18.424], [2.802, 6.717, 20.218], [9.049, 6.776, 18.395], [8.277, 9.989, 22.335], [4.439, 1.234, 22.832], [1.43, 3.019, 18.897], [1.773, 6.483, 23.927], [8.321, 1.236, 24.292], [10.805, 6.485, 22.533], [10.804, 2.985, 22.535], [7.958, 3.044, 20.21], [3.068, 4.734, 24.303], [1.774, 2.983, 23.927], [8.591, 8.831, 15.797], [4.42, 9.981, 18.715], [9.458, 1.191, 20.746], [8.32, 4.735, 24.29], [7.028, 2.982, 23.922], [4.197, 8.326, 20.709], [9.691, 4.734, 22.819], [2.34, 1.94, 17.068], [5.315, 4.83, 18.915], [8.205, 9.934, 20.228], [0.627, 1.234, 24.348], [9.743, 9.976, 18.73], [9.502, 8.158, 20.653], [5.881, 1.233, 24.353], [6.604, 6.382, 18.648], [6.967, 1.184, 20.338], [1.774, 9.982, 23.928], [0.627, 4.735, 24.349], [3.027, 6.487, 22.346], [9.291, 4.711, 20.589], [2.905, 2.774, 20.227], [5.644, 8.206, 16.88], [5.68, 1.203, 18.753], [10.803, 9.983, 22.536], [1.755, 8.528, 19.982], [7.041, 9.93, 18.545], [5.552, 9.983, 22.54], [7.028, 6.482, 23.921], [3.068, 1.237, 24.304], [5.88, 8.232, 24.352], [5.578, 8.279, 18.953], [9.691, 1.234, 22.82], [4.276, 1.278, 20.656], [3.026, 2.988, 22.344], [8.278, 6.487, 22.334], [8.054, 6.387, 20.235], [1.179, 6.213, 19.227], [3.068, 8.236, 24.301], [4.44, 8.233, 22.83], [6.429, 3.146, 18.762], [10.654, 7.967, 18.831], [5.881, 4.733, 24.352], [8.32, 8.235, 24.289], [2.034, 0.317, 18.386], [2.958, 10.126, 20.191], [10.743, 1.315, 19.144], [0.626, 8.232, 24.349], [5.552, 2.983, 22.54], [6.713, 4.813, 20.525], [7.028, 9.982, 23.922], [9.691, 8.233, 22.819], [9.077, 2.485, 18.588], [6.975, 8.217, 20.434], [3.821, 4.695, 20.438], [5.552, 6.482, 22.538], [4.439, 4.733, 22.831], [3.026, 9.99, 22.345], [4.371, 3.477, 14.732], [0.825, 8.039, 16.918], [8.341, 4.258, 12.052], [6.323, 1.244, 16.81], [9.31, 6.016, 15.375], [8.167, 1.062, 14.556], [4.074, 6.734, 18.731], [4.364, 7.172, 12.847], [5.381, 1.489, 14.834], [1.659, 1.193, 20.696], [4.667, -0.012, 12.987], [10.866, 1.584, 16.849], [3.238, 8.906, 16.604], [10.318, 7.828, 14.964], [2.105, 4.028, 13.372], [10.443, 4.602, 17.556], [7.622, 6.069, 10.268], [8.521, 0.452, 16.83], [7.472, 6.924, 16.568]]}, "notes_on_the_results": {"known_limit": "Where our DFT code holds a lanthanide's 4f shell in the core, it uses pslibrary's PAW files with an added f projector. That projector was set by agreement with VASP, so a repeat in VASP isn't wholly independent. "}, "run_times": ["melt and quench of 2 cells with the learned potential PET-MAD, 64 runs (162 atoms): 2,136 to 4,537 s each on 4 vCPUs (AMD EPYC, Intel Xeon).", "r²SCAN relaxation in our DFT code, 128 runs (162 atoms): 134 to 1,223 s each on 16 vCPUs (AMD EPYC, Intel Xeon).", "HSE06 single point in our DFT code, 4 runs (162 atoms): 414 to 756 s each on 16 vCPUs (AMD EPYC, Intel Xeon)."]}